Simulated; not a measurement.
{"formula": "YRh2Ge2", "space_group": "P4/nmm", "property": "electric field gradients and quadrupole couplings", "method": {"name": "r²SCAN", "program": "dft", "known_error": "In our tests on 74 crystals, 83 quadrupole couplings of various elements lay typically 10% from the measured ones, and within 25% four times in five, though small ones can be far off."}, "notes": ["The gradients are for atoms at rest. Vzz is the tensor's principal value of largest size. A coupling is the size of eQVzz/h, for the isotope's tabulated quadrupole moment Q (Stone, IAEA, INDC(NDS)-0833, 2021). A site's number counts its element's sites in the structure's order."], "caution": "Some of these results are doubtful; see the notes after them.", "structure": {"origin_choice": 2, "cell": {"a": 4.19, "c": 9.983}, "sites": [["Y", "2c", 0.25, 0.25, 0.2556], ["Rh", "2a", 0.75, 0.25, 0], ["Rh", "2c", 0.25, 0.25, 0.6285], ["Ge", "2b", 0.75, 0.25, 0.5], ["Ge", "2c", 0.25, 0.25, 0.8693]], "relaxed_in": "r²SCAN", "starting_structure": "a calculated one from the Alexandria database"}, "values": {"sites": {"Y": {"Vzz_1e21_V_per_m2": 2.32, "asymmetry": 0.0}, "Rh1": {"Vzz_1e21_V_per_m2": 1.51, "asymmetry": 0.0}, "Rh2": {"Vzz_1e21_V_per_m2": -1.16, "asymmetry": 0.0}, "Ge1": {"Vzz_1e21_V_per_m2": -6.23, "asymmetry": 0.0, "Vzz_axis": "along c", "isotope": "73Ge", "quadrupole_coupling_size_MHz": 29.5, "highest_NQR_line_MHz": 4.92}, "Ge2": {"Vzz_1e21_V_per_m2": -4.89, "asymmetry": 0.0, "Vzz_axis": "along c (towards a neighbouring Rh)", "isotope": "73Ge", "quadrupole_coupling_size_MHz": 23.2, "highest_NQR_line_MHz": 3.87}}}, "ground_state": {"method": "r²SCAN", "program": "dft", "energy_above_hull_meV_per_atom": 40, "magnetic_order": "none"}, "notes_on_the_results": {"notes": ["By Löwdin's projections, Ge1's p orbital along the axis of Vzz holds 1.07 electrons, and the two across it 0.90 each on average; Ge2's p orbital along the axis of Vzz holds 1.01 electrons, and the two across it 0.98 each on average. These counts move charge from anions to cations, so they compare only between sites with like neighbours, and to about 0.03 electron. In our tests an imbalance of under 0.2 electron followed the gradient poorly.", "At Y, Rh1 and Rh2, a coarser mesh of k-points may change the gradient by up to a quarter, or by 0.04 × 10²¹ V/m² where it is small.", "The remaining notes are on the crystal's structure and ground state.", "The crystal lies 40 meV per atom above another structure of this formula, a measured one (COD 1538025) in space group I4/mmm."]}, "run_times": {"this_property": ["r²SCAN single point with electric field gradients, 2 runs (10 atoms): 13 s (1,152 k-points) and 20 s (2,250 k-points) on 16 vCPUs (Intel Xeon).", "r²SCAN single point (10 atoms, 486 k-points): 32 s on 4 vCPUs (Intel Xeon).", "Together these used 11 vCPU-minutes."]}}